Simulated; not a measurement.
{"formula": "Hf2AlN", "space_group": "P6_3/mmc", "property": "electric field gradients and quadrupole couplings", "method": {"name": "r²SCAN", "program": "dft", "known_error": "In our tests on 74 crystals, 83 quadrupole couplings of various elements lay typically 10% from the measured ones, and within 25% four times in five, though small ones can be far off."}, "notes": ["The gradients are for atoms at rest. Vzz is the tensor's principal value of largest size. A coupling is the size of eQVzz/h, for the isotope's tabulated quadrupole moment Q (Stone, IAEA, INDC(NDS)-0833, 2021).", "Spin–orbit coupling is left out, which can move the gradients at and beside Hf. In our tests it moved some heavy elements' by next to nothing, and Bi's in Bi₂Se₃ by over half."], "caution": "Some of these results are doubtful; see the notes after them.", "structure": {"cell": {"a": 3.184, "c": 14.238}, "sites": [["Hf", "4f", "1/3", "2/3", 0.5897], ["Al", "2c", "1/3", "2/3", 0.25], ["N", "2a", 0, 0, 0]], "relaxed_in": "r²SCAN", "starting_structure": "a calculated one from the Alexandria database"}, "values": {"sites": {"Hf": {"Vzz_1e21_V_per_m2": 8.09, "asymmetry": 0.0, "isotope": "177Hf", "quadrupole_coupling_size_MHz": 659, "highest_NQR_line_MHz": 141}, "Al": {"Vzz_1e21_V_per_m2": -4.49, "asymmetry": 0.0, "Vzz_axis": "along c", "isotope": "27Al", "quadrupole_coupling_size_MHz": 15.9, "highest_NQR_line_MHz": 4.77}, "N": {"Vzz_1e21_V_per_m2": -0.17, "asymmetry": 0.0, "isotope": "14N", "quadrupole_coupling_size_MHz": 0.083, "highest_NQR_line_MHz": 0.062}}}, "ground_state": {"method": "r²SCAN", "program": "dft", "energy_above_hull_meV_per_atom": 34, "magnetic_order": "none"}, "notes_on_the_results": {"notes": ["By Löwdin's projections, Al's p orbital along the axis of Vzz holds 1.01 electrons, and the two across it 0.66 each on average. These counts move charge from anions to cations, so they compare only between sites with like neighbours, and to about 0.03 electron. In our tests such counts followed large changes of a gradient, but not always those of about 10%.", "At Hf and N, a coarser mesh of k-points may change the gradient by up to a quarter, or by 0.04 × 10²¹ V/m² where it is small."]}, "run_times": {"this_property": ["r²SCAN single point with electric field gradients (8 atoms, 4,056 k-points): 13 s on 16 vCPUs (AMD EPYC).", "r²SCAN single point with electric field gradients (8 atoms, 2,000 k-points): 20 s on 4 vCPUs (AMD EPYC).", "r²SCAN single point (8 atoms, 1,024 k-points): 20 s on 4 vCPUs (AMD EPYC).", "Together these used 6.1 vCPU-minutes."]}}